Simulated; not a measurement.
{"formula": "Mg4Pt2InSi", "space_group": "P-6m2", "property": "plasma frequency and Fermi velocity", "method": {"name": "r²SCAN", "program": "The DFT code and BoltzTraP2 26.3.1", "known_error": "In our tests on 28 metals, its plasma frequencies missed the measured ones by 13% in the median and were mostly too high, most of all in the magnets Fe and FeSn, at 1.7 and 2.6 times the measured."}, "notes": ["BoltzTraP2 interpolated the bands from 135 irreducible k-points. The sums over the Fermi surface are at 300 K, without spin–orbit coupling. The plasma frequency is Drude's, unscreened. All electrons are taken to have one mean free path λ, which isn't calculated. Correlations that make electrons heavier are left out."], "structure": {"cell": {"a": 4.455, "c": 8.518}, "sites": [["Mg", "2g", 0, 0, 0.3321], ["Mg", "2h", "1/3", "2/3", 0.1704], ["Pt", "1a", 0, 0, 0], ["Pt", "1d", "1/3", "2/3", 0.5], ["In", "1e", "2/3", "1/3", 0], ["Si", "1f", "2/3", "1/3", 0.5]], "relaxed_in": "r²SCAN", "starting_structure": "a calculated one from the Open Quantum Materials Database"}, "values": {"plasma_frequency_eV": 4.86, "rms_fermi_velocity_1e5_m_per_s": 10.3, "resistivity_times_mean_free_path_1e-16_ohm_m2": 22.1, "lowest_plasma_frequency_eV": 1.28, "highest_plasma_frequency_eV": 5.88, "resistivity_times_mean_free_path_along_best_axis_1e-16_ohm_m2": 15.2, "resistivity_times_mean_free_path_along_worst_axis_1e-16_ohm_m2": 219}, "ground_state": {"method": "r²SCAN", "program": "dft", "energy_above_hull_meV_per_atom": 49, "magnetic_order": "none"}, "notes_on_the_results": {"notes": ["The plasma frequency is 5.88 eV in the ab plane and 1.28 along c, with a root mean square of 4.86. On their own k-mesh, these sums have 0.15 states per eV and atom at the Fermi level.", "The resistivity times λ is 15.2 × 10⁻¹⁶ Ω m² in the ab plane and 219 along c, with a harmonic mean of 22.1."]}, "run_times": {"this_property": ["r²SCAN single point with band energies, 2 runs (8 atoms, 405 k-points): 14 s (bands at 64 k-points) and 18 s (bands at 135 k-points) on 4 vCPUs (AMD EPYC).", "r²SCAN single point with band energies (8 atoms, 405 k-points, bands at 320 k-points): 14 s on 16 vCPUs (AMD EPYC).", "BoltzTraP2, band interpolation and Boltzmann transport, 2 runs (8 atoms, 5 bands): 8 s (64 irreducible k-points) and 9 s (135 irreducible k-points) on 4 vCPUs (AMD EPYC).", "Together these used 7.0 vCPU-minutes."]}}